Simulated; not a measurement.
{"material": "amorphous La₉₂Hf₈ oxide", "nominal_atomic_percent": {"Hf": 3.15, "La": 36.22, "O": 60.63}, "how_its_cells_were_made": "The learned potential PET-MAD-S 1.6 cooled 6 melts of about 100 atoms (starting temperature 3500 to 4100 K) at 77 to 270 K/ps, with its pressure corrected to DFT's, to 45% of their starting temperature, and then to 300 K in a few ps. VASP, in r²SCAN+rVV10 without spin, then relaxed each glass's atoms and volume at 0 K. Springs kept the hot anions from pairing. So fast a quench leaves more disorder than a real glass has, and the composition may really crystallise or unmix.", "cell": "Number 3 of 6. One cell's values scatter about the glass's.", "atoms_in_the_cell": {"Hf": 3, "La": 36, "O": 60}, "structure": {"method": "A learned potential's quench, last relaxed in r²SCAN+rVV10 by our DFT code.", "cubic_cell_side_angstrom": 11.8, "positions_angstrom": {"Hf": [[8.0, 7.6, 0.05], [11.08, 4.58, 7.99], [10.54, 1.55, 1.81]], "La": [[11.08, 10.4, 7.24], [4.14, 10.42, 6.85], [7.37, 1.49, 3.32], [1.54, 1.13, 8.49], [6.68, 10.74, 9.84], [7.59, 4.35, 5.93], [7.34, 8.35, 4.01], [4.76, 10.72, 2.44], [10.86, 10.52, 3.84], [8.25, 10.76, 1.28], [8.78, 4.68, 2.29], [5.32, 2.2, 7.92], [11.25, 3.97, 11.43], [6.39, 2.43, 0.13], [1.68, 7.59, 7.76], [4.66, 3.26, 4.15], [5.06, 6.56, 6.24], [9.0, 1.4, 8.96], [2.02, 1.23, 0.92], [10.67, 6.78, 5.46], [10.93, 7.79, 1.73], [4.93, 7.13, 9.73], [10.58, 2.21, 5.38], [2.44, 8.45, 4.23], [2.88, 4.74, 10.52], [2.4, 7.81, 0.86], [11.36, 7.26, 10.33], [11.05, 10.91, 10.97], [5.19, 6.14, 2.19], [2.18, 0.89, 4.62], [2.45, 4.05, 6.89], [7.83, 4.95, 9.55], [2.53, 9.92, 10.25], [1.12, 4.63, 2.69], [8.17, 8.01, 7.61], [7.6, 11.18, 6.11]], "O": [[11.73, 9.04, 9.01], [4.73, 4.07, 6.36], [0.46, 8.55, 5.88], [5.85, 4.37, 10.56], [10.02, 6.39, 8.35], [1.96, 3.52, 0.51], [8.77, 11.57, 10.9], [6.99, 10.78, 3.71], [6.27, 2.0, 5.26], [3.22, 1.32, 6.68], [0.64, 5.71, 6.77], [8.36, 10.3, 8.27], [6.3, 0.42, 1.3], [10.88, 3.61, 1.94], [9.24, 0.95, 6.67], [9.4, 9.49, 5.71], [9.27, 9.03, 2.8], [2.27, 3.48, 4.53], [6.14, 3.64, 2.21], [7.49, 3.21, 7.98], [0.62, 5.03, 9.56], [9.96, 4.38, 6.33], [11.42, 1.64, 0.01], [1.75, 0.21, 10.66], [2.15, 10.63, 8.03], [4.93, 8.31, 3.15], [0.53, 1.4, 2.82], [3.1, 2.97, 9.04], [0.64, 8.99, 2.91], [11.1, 0.28, 8.9], [7.49, 6.75, 1.87], [3.32, 10.6, 4.52], [3.37, 8.19, 6.33], [5.83, 5.49, 4.34], [0.12, 0.11, 5.55], [4.21, 6.46, 0.06], [0.58, 6.09, 0.61], [10.92, 5.99, 3.33], [0.56, 8.96, 11.75], [7.32, 7.38, 10.02], [9.59, 0.76, 3.57], [6.38, 8.86, 6.26], [9.62, 8.67, 11.64], [3.64, 1.19, 2.72], [9.95, 3.59, 9.45], [6.84, 9.23, 0.31], [5.9, 11.7, 7.63], [8.68, 3.35, 4.13], [4.69, 9.38, 9.23], [9.27, 5.79, 11.68], [6.51, 1.28, 9.92], [3.3, 10.08, 0.77], [6.66, 6.14, 7.81], [10.59, 11.28, 1.48], [2.35, 7.48, 10.16], [3.49, 5.97, 8.11], [2.71, 6.36, 2.86], [8.62, 2.32, 1.25], [8.33, 6.71, 5.46], [0.3, 2.89, 7.32]]}}, "density": {"method": "The volume that VASP's r²SCAN+rVV10 gave after the learned potential's quench.", "known_error": "It was 4% from the measured density (root mean square) in 45 oxide glasses and dense films.", "g_per_cm3": 6.56}, "thermal_conductivity": {"method": "Calculated by the harmonic theory of Allen and Feldman, in r²SCAN+rVV10 without spin, by our plane-wave PAW DFT code. That relaxed the cell's atoms again at its volume, to 0.003 eV/Å, and found its force constants by perturbation theory, at 500 eV and Γ. They were interpolated to 4×4×4 wavevectors, with the long-ranged forces of the Born charges. A mode's diffusivity sums its couplings to the others by the heat flux, and we gave that sum's delta function a Gaussian's standard deviation of 0.79 meV, which is four spacings of the lower half of the modes. The modes have Bose–Einstein statistics, and the structure is frozen at every temperature. Anharmonicity, the long free paths of sound waves, any electrons' heat and a film's interfaces are left out.", "known_error": "It usually reads low, and it failed its check on films. For about 55 bulk oxide glasses at room temperature, it gave a median 0.8 of the measured value, and 0.65 to 1.1 for eight in ten. About a quarter of those were measured as diffusivities, which we multiplied by our own heat capacities. For 19 oxide and nitride films the median was 0.8 too, but that range was 0.5 to 1.6, and it predicted the changes between one laboratory's films no better than assuming none. In–Zn and In–Ga–Zn oxides read 0.45 to 0.75, and no oxide of Hf or Zr could be checked. Other temperatures are nearly unchecked, and the cold values can be much lower still, as Si₃N₄'s was at 100 K.", "cautions": ["Some of these results are doubtful; see the notes after them."], "at_300_k_w_per_m_k": 0.765, "along_x_y_and_z_at_300_k_w_per_m_k": [0.734, 0.747, 0.815], "by_temperature_w_per_m_k": {"100 K": 0.468, "150 K": 0.601, "200 K": 0.682, "250 K": 0.733, "300 K": 0.765, "400 K": 0.803, "500 K": 0.822, "600 K": 0.833}, "notes_on_the_results": {"cautions": ["In this cell, some interpolated modes away from Γ are imaginary, and are left out."]}}, "dielectric_response": {"method": "Perturbation theory in r²SCAN+rVV10 by our DFT code, on a shifted 2×2×2 mesh, with the ions' part from the harmonic modes at Γ. One soft mode can dominate that part in a cell.", "known_error": "These weren't themselves checked against measurements. In 356 oxide cells both constants were a median 2% above those of a method in VASP, whose static constant erred by about 25% against measured oxides. That one was 1.6 to 1.8 times too high for five of nine films with much La or Zr, and only 0.4 to 0.6 of the four highest measured constants, those of Nb₂O₅, SrTa₂O₆, LaLuO₃ and a bismuth borate.", "electronic_dielectric_constant": 4.4, "static_dielectric_constant": 28.7, "mean_born_charges_e": {"Hf": 4.71, "La": 4.08, "O": -2.68}}, "notes_on_the_results": {"remarks": ["2 of the 6 melts showed Bragg peaks at first, and ended amorphous only when cooled again, faster."]}, "run_times": ["r²SCAN+rVV10 relaxation, perturbation theory with a field and Allen–Feldman sums in our DFT code (99 atoms): 838 s on 16 vCPUs (AMD EPYC)."]}